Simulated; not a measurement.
{"material": "amorphous SiO₂/largely crystalline HfO₂ with an oxide layer of 75% La and 25% P", "family": "dipole layers between amorphous silica and largely crystalline hafnia", "design": {"dopant": "La", "codopant": "P", "share": 25}, "added_cations_1e14_per_cm2": {"La": 5.44, "P": 1.81}, "method": "Learned potentials made this structure. NEP89 quenched the two films, and PET-MAD relaxed them, and then, with every mass set to 25 u, melted the middle of the stack at 5000 K, held it at 3200 K for 4.5 ps, cooled it to 1400 K in 9 ps and then to 100 K, and relaxed it. r²SCAN at 500 eV (PAW, Γ point, dipole correction) then relaxed it for up to 12 steps, towards 0.12 eV/Å. Atoms tagged 0 stayed where the potentials put them, and those tagged 2 moved as one body. The undoped stacks' and crystalline oxides' values were calculated beforehand in the DFT code, with the same PAW files. A threshold shift is the vacuum step of a blank, which is the same stack with a layer of HfO₂, less this stack's. In trials with P alone, no chain of bonds joined the silica to the hafnia in 3 of 16 cells. The shift of such a cell is that of two separate faces with the oxide between them, and not of a bonded gate stack.", "check_against_measurements": "This method missed its check: for six elements, differences between mean shifts were 0.32 V off, where 0.25 was allowed and predicting no change gives 0.44. That supports a large change's direction, and not its size. The other quantities are unchecked. No measured shift was compared for P.", "limits": "There is no silicon channel, gate metal or fixed charge, and the layer was put at the interface by hand. The potentials have no explicit long-range electrostatics. PET-MAD's energies favour large dipoles more than r²SCAN's do, so it probably exaggerates differences between layers. The slab's free faces can set its gap. The melt's height is fixed by an assumed volume for each oxide, which the added thickness mostly repeats.", "note": "This is one small glass. Its step scatters from glass to glass by 0.6 to 1.2 V, depending on the layer, so only the mean of many is a prediction. A state's shares are as the DFT code divides it among the atoms, and another division would give other shares.", "zero_of_the_shifts": "The blank only adds HfO₂ to HfO₂, which should shift nothing, yet its vacuum step lies 0.26 ± 0.05 V from that of the stack with no layer, for an unknown cause. So the zero of these shifts is unsure by about that much, and those from the blank were mostly more negative than the measured ones.", "threshold_shift_of_all_cells_V": {"mean": -0.515, "standard_error": 0.074, "cells": 128, "mean_from_the_stack_with_no_layer": -0.25}, "r2SCAN": {"vacuum_step_hafnia_less_silica_eV": -0.33, "slab_gap_eV": 4.046, "highest_filled_state_shares": {"O": 0.92, "Si": 0.01, "Hf": 0.01, "P": 0.0, "La": 0.06}, "lowest_empty_state_shares": {"O": 0.39, "Si": 0.04, "Hf": 0.14, "P": 0.0, "La": 0.43}, "threshold_shift_V": -0.638, "largest_force_left_eV_per_angstrom": 0.108, "dopants": {"La": {"effective_coordination_number": 5.53, "oxygen_bond_angstrom": 2.446, "share_of_its_oxygens_on_Si": 0.48, "share_of_its_oxygens_on_Hf": 0.48}, "P": {"effective_coordination_number": 3.94, "oxygen_bond_angstrom": 1.541, "share_of_its_oxygens_on_Si": 0.12, "share_of_its_oxygens_on_Hf": 0.25}}, "Si_O_Si_bridges": 42, "oxygens_on_one_Si": 13, "O_O_bonds": 0}, "structure_from_the_learned_potentials": {"cell_angstrom": [10.5, 10.5, 30.0], "elements": "O O O Si O O Si O O Si Si Si O O Si Si O Si O Si O Si Si Si O O Si O Si O O O Si Si O O Si O O Si O O Si O O O O O O O O O O Si O Si Si O O Si O O O O O O O O Si O O O O Hf Hf O O O O O O O O Hf Hf O O Hf O O O Hf O O O O Hf Hf O O O O Hf O Hf O O O Hf O Hf Hf O O O O O Hf Hf Hf O O O Hf Hf O O Hf O Hf O O O Hf O Hf O O O O Hf O Hf O O O P La O O O La O La P La O O La O O La O O O O", "tags": "0110111100111100010000100000110111010111101111010000110011100111100010102121122122212112121111111122221112222122121112211221221112222211211222111111111111111111111111", "positions_angstrom": [[9.99, 1.163, 5.54], [1.16, 10.052, 13.798], [3.6, 5.828, 13.248], [6.334, 0.602, 7.33], [10.162, 8.399, 9.534], [5.268, 3.395, 12.104], [9.518, 5.231, 13.441], [10.004, 8.466, 12.234], [8.33, 4.993, 8.033], [7.31, 4.896, 9.297], [1.139, 2.883, 9.01], [4.473, 8.91, 9.985], [7.265, 6.29, 10.143], [0.564, 3.64, 10.36], [10.016, 8.405, 7.921], [2.273, 7.023, 7.15], [2.165, 5.665, 6.252], [7.207, 6.348, 11.785], [5.89, 4.426, 8.616], [10.462, 2.546, 6.329], [2.137, 4.033, 8.322], [7.879, 7.685, 6.107], [4.273, 4.812, 12.084], [8.198, 4.75, 6.416], [9.816, 9.944, 7.42], [5.176, 10.099, 6.778], [4.969, 8.501, 7.0], [7.59, 0.715, 6.312], [6.729, 2.805, 11.525], [5.806, 5.775, 12.344], [8.616, 7.689, 7.544], [6.402, 1.388, 10.794], [1.399, 4.474, 11.523], [9.942, 9.298, 10.866], [2.608, 6.528, 8.675], [7.522, 3.722, 10.426], [9.007, 10.452, 6.095], [2.788, 3.826, 11.971], [4.135, 5.303, 10.502], [6.971, 10.472, 10.306], [0.687, 10.404, 10.874], [3.49, 7.952, 6.556], [2.949, 7.571, 16.976], [8.469, 5.446, 12.262], [8.502, 10.149, 10.821], [3.526, 9.007, 13.554], [8.546, 9.016, 5.343], [0.372, 4.655, 12.768], [6.987, 0.029, 8.695], [0.841, 7.789, 7.199], [8.214, 6.169, 5.573], [1.482, 3.083, 5.969], [3.345, 10.074, 9.838], [2.712, 10.448, 13.663], [6.249, 7.796, 6.262], [5.566, 3.624, 7.217], [3.033, 6.408, 10.196], [3.626, 7.796, 10.818], [2.043, 1.698, 9.63], [2.477, 4.132, 6.737], [10.492, 2.224, 7.912], [7.554, 2.41, 12.842], [2.82, 0.735, 12.163], [5.822, 9.388, 10.753], [3.975, 6.29, 16.852], [5.664, 2.043, 7.53], [4.088, 3.887, 6.589], [4.992, 8.235, 8.589], [2.243, 0.463, 10.659], [6.736, 4.058, 6.169], [1.665, 6.047, 11.05], [9.41, 3.754, 5.986], [3.649, 0.297, 22.643], [9.296, 0.045, 20.576], [2.236, 5.554, 23.128], [10.423, 3.427, 19.709], [5.847, 0.378, 18.115], [8.857, 2.055, 24.608], [8.859, 9.051, 24.609], [10.248, 6.446, 19.466], [1.121, 0.304, 22.843], [6.372, 3.805, 22.843], [0.799, 9.055, 24.655], [6.588, 9.327, 19.34], [10.153, 0.303, 24.235], [8.974, 4.068, 14.433], [2.507, 3.886, 18.707], [2.237, 9.054, 23.128], [8.238, 10.465, 18.886], [8.858, 5.555, 24.61], [7.592, 3.348, 18.837], [8.672, 3.684, 20.437], [8.019, 1.879, 21.02], [4.967, 2.646, 17.047], [7.86, 5.496, 21.0], [2.302, 9.123, 20.962], [1.422, 7.401, 20.272], [5.947, 2.392, 18.84], [8.9, 7.298, 22.65], [3.607, 9.051, 24.601], [8.901, 0.299, 22.652], [0.798, 2.055, 24.656], [8.701, 8.455, 14.089], [2.382, 5.612, 20.943], [3.876, 4.364, 17.378], [6.373, 0.306, 22.842], [3.647, 3.801, 22.645], [1.119, 3.804, 22.84], [4.9, 7.304, 24.23], [4.958, 4.281, 19.143], [7.489, 9.055, 23.136], [2.235, 2.055, 23.127], [0.383, 0.61, 19.65], [6.046, 2.054, 24.656], [3.053, 0.827, 18.502], [4.893, 9.441, 20.269], [7.67, 9.091, 21.035], [4.9, 0.303, 24.228], [10.153, 3.803, 24.234], [1.234, 2.193, 18.949], [0.767, 4.668, 16.051], [1.122, 7.303, 22.842], [6.374, 7.305, 22.844], [3.52, 3.851, 20.537], [4.9, 3.803, 24.229], [6.047, 5.553, 24.657], [2.092, 7.502, 18.381], [4.194, 0.376, 16.768], [7.005, 8.441, 15.128], [7.487, 2.055, 23.134], [3.605, 2.052, 24.598], [3.607, 5.555, 24.6], [0.8, 5.553, 24.654], [10.152, 7.303, 24.234], [4.819, 2.036, 20.454], [8.67, 7.25, 20.418], [3.649, 7.299, 22.643], [2.33, 2.185, 20.885], [10.208, 8.659, 20.638], [8.898, 3.802, 22.652], [7.488, 5.554, 23.136], [6.047, 9.056, 24.656], [3.496, 0.251, 20.459], [7.469, 7.639, 18.853], [2.885, 3.466, 15.806], [8.703, 10.466, 14.132], [7.929, 4.059, 15.661], [5.28, 7.452, 14.13], [9.834, 6.598, 14.239], [7.805, 2.542, 15.923], [0.935, 2.308, 16.956], [5.562, 2.415, 14.493], [5.83, 0.468, 15.537], [1.636, 7.538, 13.45], [1.329, 3.281, 15.804], [7.936, 0.015, 16.412], [6.552, 4.536, 15.144], [9.455, 8.582, 15.984], [9.924, 1.476, 13.202], [7.312, 7.737, 12.603], [8.49, 4.976, 16.705], [10.207, 6.623, 16.927], [3.863, 8.919, 16.827], [3.353, 0.823, 14.884], [1.865, 7.446, 15.776], [0.884, 2.59, 14.524]]}, "structure_after_r2SCAN": {"cell_angstrom": [10.5, 10.5, 30.0], "elements": "O O O Si O O Si O O Si Si Si O O Si Si O Si O Si O Si Si Si O O Si O Si O O O Si Si O O Si O O Si O O Si O O O O O O O O O O Si O Si Si O O Si O O O O O O O O Si O O O O Hf Hf O O O O O O O O Hf Hf O O Hf O O O Hf O O O O Hf Hf O O O O Hf O Hf O O O Hf O Hf Hf O O O O O Hf Hf Hf O O O Hf Hf O O Hf O Hf O O O Hf O Hf O O O O Hf O Hf O O O P La O O O La O La P La O O La O O La O O O O", "tags": "0110111100111100010000100000110111010111101111010000110011100111100010102121122122212112121111111122221112222122121112211221221112222211211222111111111111111111111111", "positions_angstrom": [[9.99, 1.163, 5.54], [1.276, 9.904, 13.702], [3.641, 5.769, 13.189], [6.334, 0.602, 7.33], [10.191, 8.367, 9.518], [5.319, 3.343, 12.029], [9.562, 5.157, 13.36], [10.05, 8.413, 12.175], [8.33, 4.993, 8.033], [7.31, 4.896, 9.297], [1.161, 2.854, 8.992], [4.475, 8.875, 9.992], [7.25, 6.287, 10.127], [0.585, 3.565, 10.353], [10.016, 8.405, 7.921], [2.273, 7.023, 7.15], [2.165, 5.665, 6.252], [7.24, 6.312, 11.771], [5.89, 4.426, 8.616], [10.462, 2.546, 6.329], [2.137, 4.033, 8.322], [7.879, 7.685, 6.107], [4.335, 4.766, 12.044], [8.198, 4.75, 6.416], [9.816, 9.944, 7.42], [5.176, 10.099, 6.778], [4.969, 8.501, 7.0], [7.59, 0.715, 6.312], [6.775, 2.768, 11.458], [5.867, 5.689, 12.334], [8.616, 7.689, 7.544], [6.405, 1.348, 10.765], [1.448, 4.398, 11.498], [9.965, 9.27, 10.839], [2.608, 6.528, 8.675], [7.562, 3.684, 10.362], [9.007, 10.452, 6.095], [2.848, 3.763, 11.906], [4.185, 5.28, 10.466], [6.98, 10.43, 10.299], [0.698, 10.399, 10.835], [3.49, 7.952, 6.556], [3.122, 7.286, 16.811], [8.546, 5.424, 12.16], [8.525, 10.113, 10.786], [3.649, 8.893, 13.467], [8.546, 9.016, 5.343], [0.416, 4.545, 12.732], [6.987, 0.029, 8.695], [0.841, 7.789, 7.199], [8.214, 6.169, 5.573], [1.482, 3.083, 5.969], [3.34, 10.016, 9.761], [2.818, 10.316, 13.568], [6.249, 7.796, 6.262], [5.566, 3.624, 7.217], [3.06, 6.364, 10.184], [3.618, 7.76, 10.81], [2.076, 1.657, 9.57], [2.477, 4.132, 6.737], [10.492, 2.224, 7.912], [7.648, 2.355, 12.731], [2.894, 0.653, 12.087], [5.825, 9.36, 10.753], [4.169, 6.031, 16.63], [5.664, 2.043, 7.53], [4.088, 3.887, 6.589], [4.992, 8.235, 8.589], [2.273, 0.421, 10.6], [6.736, 4.058, 6.169], [1.694, 5.97, 11.02], [9.41, 3.754, 5.986], [3.916, -0.108, 22.422], [9.542, -0.34, 20.356], [2.503, 5.148, 22.907], [10.67, 3.041, 19.545], [6.099, 0.063, 17.883], [9.124, 1.65, 24.386], [9.126, 8.646, 24.388], [10.503, 6.072, 19.282], [1.388, -0.101, 22.621], [6.639, 3.4, 22.622], [1.066, 8.65, 24.433], [6.863, 8.917, 19.062], [10.42, -0.102, 24.014], [8.951, 4.021, 14.329], [2.751, 3.519, 18.51], [2.504, 8.648, 22.907], [8.474, 10.086, 18.673], [9.125, 5.15, 24.389], [7.828, 2.919, 18.627], [8.908, 3.284, 20.226], [8.287, 1.476, 20.807], [5.072, 2.321, 16.85], [8.099, 5.098, 20.778], [2.561, 8.737, 20.757], [1.666, 7.011, 20.106], [6.131, 2.058, 18.624], [9.167, 6.893, 22.429], [3.874, 8.646, 24.38], [9.168, -0.106, 22.43], [1.065, 1.649, 24.434], [8.806, 8.37, 14.032], [2.627, 5.219, 20.741], [4.088, 4.09, 17.193], [6.64, -0.099, 22.621], [3.914, 3.396, 22.424], [1.386, 3.398, 22.619], [5.167, 6.898, 24.008], [5.192, 3.952, 18.946], [7.756, 8.65, 22.914], [2.502, 1.65, 22.906], [0.606, 0.222, 19.392], [6.313, 1.649, 24.435], [3.276, 0.477, 18.31], [5.144, 9.075, 19.95], [7.884, 8.692, 20.792], [5.167, -0.102, 24.007], [10.42, 3.398, 24.013], [1.475, 1.821, 18.753], [0.765, 4.437, 15.983], [1.389, 6.898, 22.62], [6.641, 6.9, 22.623], [3.759, 3.471, 20.328], [5.167, 3.398, 24.008], [6.314, 5.148, 24.436], [2.359, 7.201, 18.248], [4.395, 0.091, 16.574], [7.164, 8.277, 15.155], [7.754, 1.65, 22.913], [3.872, 1.647, 24.377], [3.874, 5.15, 24.378], [1.067, 5.147, 24.433], [10.42, 6.898, 24.013], [5.055, 1.667, 20.242], [8.92, 6.856, 20.224], [3.916, 6.894, 22.422], [2.57, 1.792, 20.671], [10.447, 8.287, 20.444], [9.165, 3.397, 22.43], [7.755, 5.149, 22.915], [6.314, 8.651, 24.435], [3.744, -0.146, 20.246], [7.818, 7.256, 18.594], [2.96, 3.357, 15.648], [8.795, 10.382, 14.006], [7.929, 3.963, 15.565], [5.38, 7.302, 14.247], [9.908, 6.508, 14.165], [7.867, 2.441, 15.802], [1.097, 2.05, 16.777], [5.634, 2.2, 14.341], [5.994, 0.255, 15.319], [1.737, 7.444, 13.36], [1.414, 3.107, 15.676], [8.155, -0.034, 16.302], [6.511, 4.38, 15.092], [9.642, 8.528, 15.868], [9.993, 1.396, 13.054], [7.354, 7.686, 12.593], [8.464, 4.897, 16.604], [10.268, 6.484, 16.809], [4.051, 8.616, 16.563], [3.48, 0.688, 14.78], [1.979, 7.2, 15.67], [0.971, 2.458, 14.368]]}, "run_times": ["melt and quench of 2 cells with the learned potential PET-MAD, 64 runs (166 atoms): 2,518 to 6,995 s each on 4 vCPUs (AMD EPYC, Intel Xeon).", "r²SCAN relaxation, 128 runs (166 atoms): 120 to 967 s each on 16 vCPUs (AMD EPYC, Intel Xeon).", "HSE06 single point, 4 runs (166 atoms): 465 to 1,938 s each on 16 vCPUs (AMD EPYC, Intel Xeon)."]}